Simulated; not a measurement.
{"formula": "La2Cu4InGa3", "space_group": "P-4m2", "property": "Bader charges", "method": {"name": "r²SCAN, with Bader's analysis of the density", "program": "our DFT code", "known_error": "In our tests on over 100 crystals, our DFT code's and VASP's mean charges of an element differed by 0.01 e in the median, and by about 0.3 e at most, in perchlorates, where our DFT code's match a calculation with all the electrons."}, "notes": ["Sites are numbered by element in the order of the structure's list, and are given only where an element's atoms differ by 0.05 e or more.", "A Bader charge is not an oxidation state: in a salt it's usually smaller, and in an alloy it also counts how the atoms share the space.", "Our own script averages the atoms' charges, and gives any maximum of the density on a bond between two like atoms of a non-metal or metalloid to those atoms.", "Electrons between the atoms, as in an electride, count as an atom's unless the density has a maximum there."], "structure": {"cell": {"a": 4.318, "c": 10.241}, "sites": [["La", "2g", 0, 0.5, 0.2358], ["Cu", "1a", 0, 0, 0], ["Cu", "1b", 0.5, 0.5, 0], ["Cu", "2g", 0, 0.5, 0.643], ["In", "1c", 0.5, 0.5, 0.5], ["Ga", "1d", 0, 0, 0.5], ["Ga", "2g", 0, 0.5, 0.881]], "relaxed_in": "r²SCAN", "starting_structure": "a calculated one from the Alexandria database"}, "values": {"mean_charges_e": {"La": 1.54, "Cu": -0.53, "In": -0.06, "Ga": -0.3}, "charges_of_unlike_sites_e": {"Cu1": -0.45, "Cu2": -0.45, "Cu3": -0.61, "Ga1": -0.24, "Ga2": -0.33}, "mean_basin_volumes_Å3": {"La": 22.3, "Cu": 17.1, "In": 21.7, "Ga": 18.8}}, "ground_state": {"method": "r²SCAN", "program": "our DFT code", "energy_above_hull_meV_per_atom": 21, "magnetic_order": "none"}, "run_times": {"this_property": ["Our DFT code, r²SCAN single point with Bader charges (10 atoms, 486 k-points): 59 s on 4 vCPUs (AMD EPYC)."]}}